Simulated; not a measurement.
{"series": "Ions by the loss of Cp from LaCpₙ, in the gas", "what_changes": "the number of Cp ligands, n", "about": "These values are gathered from the members' own records, and the series may have further members that aren't given here. A pair of members is compared in the methods that have both. The methods disagree on it if two put it in opposite orders, each by more than any stated margin, and it's otherwise too close to tell if one is within that margin. Signs are counted likewise. A percentage is null where the mean size is within the margin. Agreement between methods doesn't show that they're right.", "quantities": [{"quantity": "the threshold at 0 K of dissociative attachment, with the electron on what is lost, in eV", "methods_and_checks": ["A threshold is the least energy that an electron has to bring for the parts at rest, with no barrier or resonance calculated, and a negative one means that the step gives out energy. Single points in PySCF, in a triple-zeta basis with diffuse functions (quadruple zeta for CCSD(T)), on ωB97X-D3(BJ) structures, with a shared spin–orbit shift and, unless the value is vertical, zero-point energy. A member may never have been made. Each ion has the lowest form that any start reached. Other isomers weren't searched for, and may lie lower. Thresholds of attachment aren't checked against measurements."], "members": [{"member": "e⁻ + LaCp → La + Cp⁻", "note": "The methods disagree on the spin of LaCp: the triplet is lower in PBE0-D3(BJ) and r²SCAN-D4, by up to 0.06 eV. The relaxed LaCp is taken as the singlet in every method. In ωB97M-V, LaCp is a mixture of spins (⟨S²⟩ is 0.45, against 0.00 for a pure singlet), and no energy is corrected for that. Its own record has more doubts.", "ωB97M-V": 2.3, "PBE0-D3(BJ)": 2.36, "r²SCAN-D4": 2.29, "B2GP-PLYP-D3(BJ)": 2.45, "CCSD(T)": 2.29}, {"member": "e⁻ + LaCp2 → LaCp + Cp⁻", "note": "The methods disagree on the spin of LaCp: the triplet is lower in PBE0-D3(BJ) and r²SCAN-D4, by up to 0.06 eV. The relaxed LaCp is taken as the singlet in every method. In ωB97M-V, LaCp is a mixture of spins (⟨S²⟩ is 0.45, against 0.00 for a pure singlet), and no energy is corrected for that.", "ωB97M-V": 2.47, "PBE0-D3(BJ)": 2.45, "r²SCAN-D4": 2.38, "B2GP-PLYP-D3(BJ)": 2.59}, {"member": "e⁻ + LaCp3 → LaCp2 + Cp⁻", "ωB97M-V": 2.6, "PBE0-D3(BJ)": 2.36, "r²SCAN-D4": 2.28, "B2GP-PLYP-D3(BJ)": 2.59}], "agreement": {"margin": 0.05, "all methods": {"on_each_member's_sign": {"agree": 3, "disagree": 0}, "on_each_pair's_order": {"agree": 1, "disagree": 1, "too_close_to_tell": 1}}, "PBE0-D3(BJ) against ωB97M-V": {"on_each_member's_sign": {"agree": 3, "disagree": 0}, "on_each_pair's_order": {"agree": 1, "disagree": 1, "too_close_to_tell": 1}, "mean_difference": -0.0667, "mean_absolute_difference_as_percent_of_the_mean_size": 4.3, "mean_absolute_difference_in_changes_between_members_as_percent_of_their_mean_size": 100.0}, "r²SCAN-D4 against ωB97M-V": {"on_each_member's_sign": {"agree": 3, "disagree": 0}, "on_each_pair's_order": {"agree": 1, "disagree": 1, "too_close_to_tell": 1}, "mean_difference": -0.14, "mean_absolute_difference_as_percent_of_the_mean_size": 5.7, "mean_absolute_difference_in_changes_between_members_as_percent_of_their_mean_size": 103.3}, "B2GP-PLYP-D3(BJ) against ωB97M-V": {"on_each_member's_sign": {"agree": 3, "disagree": 0}, "on_each_pair's_order": {"agree": 2, "disagree": 0, "too_close_to_tell": 1}, "mean_difference": 0.0867, "mean_absolute_difference_as_percent_of_the_mean_size": 3.8, "mean_absolute_difference_in_changes_between_members_as_percent_of_their_mean_size": 53.3}}}, {"quantity": "the threshold at 0 K of dissociative ionisation, in eV", "methods_and_checks": ["A threshold is the least energy that an electron has to bring for the parts at rest, with no barrier or resonance calculated, and a negative one means that the step gives out energy. Single points in PySCF, in a triple-zeta basis with diffuse functions (quadruple zeta for CCSD(T)), on ωB97X-D3(BJ) structures, with a shared spin–orbit shift and, unless the value is vertical, zero-point energy. A member may never have been made. Each ion has the lowest form that any start reached. Other isomers weren't searched for, and may lie lower. The check that follows covers only the members that are marked as within it. On 16 measured thresholds of dissociative ionisation (of halomethanes, three hydrides and three carbonyls), ωB97M-V is off by a mean of 0.25 eV (2.1%), which passes the limit of 3% that was set beforehand, as do its trends."], "members": [{"member": "e⁻ + LaCp → La⁺ + Cp + 2 e⁻", "note": "The methods disagree on the spin of LaCp: the triplet is lower in PBE0-D3(BJ) and r²SCAN-D4, by up to 0.06 eV. The relaxed LaCp is taken as the singlet in every method. In ωB97M-V, LaCp is a mixture of spins (⟨S²⟩ is 0.45, against 0.00 for a pure singlet), and no energy is corrected for that. Its own record has more doubts.", "ωB97M-V": 9.58, "PBE0-D3(BJ)": 9.59, "r²SCAN-D4": 9.51, "B2GP-PLYP-D3(BJ)": 9.88, "CCSD(T)": 9.77}, {"member": "e⁻ + LaCp2 → LaCp⁺ + Cp + 2 e⁻", "ωB97M-V": 9.01, "PBE0-D3(BJ)": 8.96, "r²SCAN-D4": 8.94, "B2GP-PLYP-D3(BJ)": 9.26}, {"member": "e⁻ + LaCp3 → LaCp2⁺ + Cp + 2 e⁻", "ωB97M-V": 8.91, "PBE0-D3(BJ)": 8.7, "r²SCAN-D4": 8.68, "B2GP-PLYP-D3(BJ)": 9.02}], "agreement": {"margin": 0.05, "all methods": {"on_each_member's_sign": {"agree": 3, "disagree": 0}, "on_each_pair's_order": {"agree": 3, "disagree": 0}}, "PBE0-D3(BJ) against ωB97M-V": {"on_each_member's_sign": {"agree": 3, "disagree": 0}, "on_each_pair's_order": {"agree": 3, "disagree": 0}, "mean_difference": -0.0833, "mean_absolute_difference_as_percent_of_the_mean_size": 1.0, "mean_absolute_difference_in_changes_between_members_as_percent_of_their_mean_size": 32.8}, "r²SCAN-D4 against ωB97M-V": {"on_each_member's_sign": {"agree": 3, "disagree": 0}, "on_each_pair's_order": {"agree": 3, "disagree": 0}, "mean_difference": -0.123, "mean_absolute_difference_as_percent_of_the_mean_size": 1.3, "mean_absolute_difference_in_changes_between_members_as_percent_of_their_mean_size": 23.9}, "B2GP-PLYP-D3(BJ) against ωB97M-V": {"on_each_member's_sign": {"agree": 3, "disagree": 0}, "on_each_pair's_order": {"agree": 3, "disagree": 0}, "mean_difference": 0.22, "mean_absolute_difference_as_percent_of_the_mean_size": 2.4, "mean_absolute_difference_in_changes_between_members_as_percent_of_their_mean_size": 28.4}}}, {"quantity": "the threshold at 0 K of dissociative attachment, with the electron on what remains, in eV", "methods_and_checks": ["A threshold is the least energy that an electron has to bring for the parts at rest, with no barrier or resonance calculated, and a negative one means that the step gives out energy. Single points in PySCF, in a triple-zeta basis with diffuse functions (quadruple zeta for CCSD(T)), on ωB97X-D3(BJ) structures, with a shared spin–orbit shift and, unless the value is vertical, zero-point energy. A member may never have been made. Each ion has the lowest form that any start reached. Other isomers weren't searched for, and may lie lower. Thresholds of attachment aren't checked against measurements."], "members": [{"member": "e⁻ + LaCp → La⁻ + Cp", "note": "The methods disagree on the spin of LaCp: the triplet is lower in PBE0-D3(BJ) and r²SCAN-D4, by up to 0.06 eV. The relaxed LaCp is taken as the singlet in every method. In ωB97M-V, LaCp is a mixture of spins (⟨S²⟩ is 0.45, against 0.00 for a pure singlet), and no energy is corrected for that. Its own record has more doubts.", "ωB97M-V": 3.87, "PBE0-D3(BJ)": 3.69, "r²SCAN-D4": 3.57, "B2GP-PLYP-D3(BJ)": 4.0, "CCSD(T)": 3.7}, {"member": "e⁻ + LaCp2 → LaCp⁻ + Cp", "note": "In the reference determinant of B2GP-PLYP-D3(BJ), LaCp⁻ is a mixture of spins (⟨S²⟩ is 1.13, against 0.75 for a pure doublet), which makes B2GP-PLYP-D3(BJ) less sure.", "ωB97M-V": 3.69, "PBE0-D3(BJ)": 3.57, "r²SCAN-D4": 3.44, "B2GP-PLYP-D3(BJ)": 3.89}, {"member": "e⁻ + LaCp3 → LaCp2⁻ + Cp", "note": "The triplet of LaCp2⁻ lies too close to its singlet to be sure of its spin. In ωB97M-V, LaCp2⁻ is a mixture of spins (⟨S²⟩ is 0.59, against 0.00 for a pure singlet), and no energy is corrected for that.", "ωB97M-V": 4.0, "PBE0-D3(BJ)": 3.61, "r²SCAN-D4": 3.45, "B2GP-PLYP-D3(BJ)": 3.99}], "agreement": {"margin": 0.05, "all methods": {"on_each_member's_sign": {"agree": 3, "disagree": 0}, "on_each_pair's_order": {"agree": 1, "disagree": 1, "too_close_to_tell": 1}}, "PBE0-D3(BJ) against ωB97M-V": {"on_each_member's_sign": {"agree": 3, "disagree": 0}, "on_each_pair's_order": {"agree": 1, "disagree": 1, "too_close_to_tell": 1}, "mean_difference": -0.23, "mean_absolute_difference_as_percent_of_the_mean_size": 6.0, "mean_absolute_difference_in_changes_between_members_as_percent_of_their_mean_size": 87.1}, "r²SCAN-D4 against ωB97M-V": {"on_each_member's_sign": {"agree": 3, "disagree": 0}, "on_each_pair's_order": {"agree": 1, "disagree": 1, "too_close_to_tell": 1}, "mean_difference": -0.367, "mean_absolute_difference_as_percent_of_the_mean_size": 9.5, "mean_absolute_difference_in_changes_between_members_as_percent_of_their_mean_size": 96.8}, "B2GP-PLYP-D3(BJ) against ωB97M-V": {"on_each_member's_sign": {"agree": 3, "disagree": 0}, "on_each_pair's_order": {"agree": 2, "disagree": 0, "too_close_to_tell": 1}, "mean_difference": 0.107, "mean_absolute_difference_as_percent_of_the_mean_size": 2.9, "mean_absolute_difference_in_changes_between_members_as_percent_of_their_mean_size": 67.7}}}]}